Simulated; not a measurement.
{"material": "amorphous Si₀.₈La₀.₂O₁.₆₃N₀.₁₈ on GaN", "family": "amorphous insulators on GaN and silicon carbide", "design": {"channel": "GaN", "host": "Si", "guest": "La", "share": 0.2, "nitrogen": 0.1}, "what": "one periodic stack of amorphous Si₀.₈La₀.₂O₁.₆₃N₀.₁₈ and GaN(0001), with two interfaces", "formula": "Ga120La8H18N128O73Si32", "method": "Quenched from the melt with the learned potential PET-MAD, and partly relaxed in r²SCAN with the channel's inner planes held. The barriers use this stack's line-up, HSE06 edges for the channel, and dielectric-dependent PBE0 edges for the vibrating glass. The channel is two mirrored halves, whose backs are capped with hydrogen and face each other across a gap.", "check_against_measurements": {"summary": "Barriers for holes were compared with 18 photoemission values from three groups, mostly of simple oxides on GaN. A change of insulator within one group's values was 0.63 eV off, against 1.03 eV for predicting no change, but among the metal oxides alone it was hardly better than predicting no change. Barriers for electrons failed the same check (1.6 eV off, no better than no change), and oxynitrides, the interface's own dipole and the other properties are unchecked.", "properties": {"barrier for holes": {"bar": "missed, with an error in a change of 0.63 eV, where 0.5 was allowed and predicting no change gives 1.03", "least_change_taken_as_resolved": "0.65 eV"}}, "failed": {"barrier for electrons": "an error in a change of 1.63 eV, against a bar of 0.50 and 1.60 for predicting no change"}}, "known_limit": "Against 12 measured cases on GaN and SiC, ten of this method's conduction edges were within about 0.8 eV, as often high as low. MgO's was about 3 eV too low, and that of an oxide of Al and Ti 1.5 eV too high. So a change in the barrier for electrons between insulators was no better than predicting none.", "caveats": ["By our own rule, a cell is partly crystallised if its cations' strongest Bragg peak is over half a perfect crystal's. Glassy ones have 0.15 to 0.4 of it, and some lie between.", "The hybrid's gaps of these glasses can miss those of real films by about 2 eV either way. Silica's is 9.9 eV against a measured 8.9 (Afanas'ev and Stesmans, 2000), and MgO's barriers on GaN are 2.3 eV for holes and 0.1 for electrons, against a measured 1.2 and 2.8 (Supardan and colleagues, 2019)."], "against_photoemission": "This very pair wasn't compared. In the check's SiO₂ on GaN, the barrier for holes is within 0.1 eV of the median of 2 series of measurements (whose values span 1.2 eV). Nitrogen moves the valence edge, and this design may miss by another amount.", "quench_ps": 13.8, "partly_crystallised": false, "strongest_bragg_peak_of_the_cations": 0.239, "barriers_ev": {"electrons": 2.202, "holes": 2.123}, "r2scan_gap_at_one_k_point_ev": 0.081, "largest_force_left_ev_angstrom": 0.046, "structure_from_learned_potential": {"lattice_angstrom": [[9.567, 5.524, 0.0], [-9.567, 5.524, 0.0], [0.0, 0.0, 46.321]], "sites_fractional": [["Ga", 0.0151, 0.4971, 0.6052], ["Ga", 0.1601, 0.8292, 0.6038], ["Ga", 0.0119, 0.004, 0.6047], ["Ga", 0.1652, 0.3516, 0.605], ["Ga", 0.3341, 0.672, 0.6054], ["Ga", 0.3383, 0.1737, 0.6077], ["Ga", 0.4949, 0.4972, 0.6053], ["Ga", 0.6676, 0.8339, 0.6037], ["Ga", 0.5027, 0.0032, 0.6048], ["Ga", 0.6703, 0.3352, 0.6018], ["Ga", 0.8338, 0.6655, 0.6041], ["Ga", 0.8345, 0.1665, 0.6076], ["N", 0.1705, 0.6709, 0.5908], ["N", 0.3315, 0.0007, 0.595], ["N", 0.1737, 0.1809, 0.5933], ["N", 0.3369, 0.5089, 0.5911], ["N", 0.5019, 0.8369, 0.5913], ["N", 0.5018, 0.336, 0.591], ["N", 0.6651, 0.6641, 0.5927], ["N", 0.8397, 0.0013, 0.5939], ["N", 0.669, 0.1638, 0.591], ["N", 0.8447, 0.5026, 0.5928], ["N", 0.9992, 0.8327, 0.5906], ["N", 0.991, 0.3241, 0.5898], ["Ga", 0.1673, 0.6667, 0.5488], ["Ga", 0.3335, 0.0008, 0.55], ["Ga", 0.1683, 0.1697, 0.5502], ["Ga", 0.3338, 0.5012, 0.5491], ["Ga", 0.4997, 0.8334, 0.5491], ["Ga", 0.4994, 0.3336, 0.5491], ["Ga", 0.6659, 0.6657, 0.5495], ["Ga", 0.8348, 0.0015, 0.5501], ["Ga", 0.6678, 0.1658, 0.5491], ["Ga", 0.8358, 0.5006, 0.5496], ["Ga", 0.9998, 0.8332, 0.5486], ["Ga", 0.9984, 0.3316, 0.5486], ["N", 0.0, 0.5, 0.5358], ["N", 0.1667, 0.8333, 0.5358], ["N", 0.0, 0.0, 0.5358], ["N", 0.1667, 0.3333, 0.5358], ["N", 0.3333, 0.6667, 0.5358], ["N", 0.3333, 0.1667, 0.5358], ["N", 0.5, 0.5, 0.5358], ["N", 0.6667, 0.8333, 0.5358], ["N", 0.5, 0.0, 0.5358], ["N", 0.6667, 0.3333, 0.5358], ["N", 0.8333, 0.6667, 0.5358], ["N", 0.8333, 0.1667, 0.5358], ["Ga", 0.0, 0.5, 0.4936], ["Ga", 0.1667, 0.8333, 0.4936], ["Ga", 0.0, 0.0, 0.4936], ["Ga", 0.1667, 0.3333, 0.4936], ["Ga", 0.3333, 0.6667, 0.4936], ["Ga", 0.3333, 0.1667, 0.4936], ["Ga", 0.5, 0.5, 0.4936], ["Ga", 0.6667, 0.8333, 0.4936], ["Ga", 0.5, 0.0, 0.4936], ["Ga", 0.6667, 0.3333, 0.4936], ["Ga", 0.8333, 0.6667, 0.4936], ["Ga", 0.8333, 0.1667, 0.4936], ["N", 0.1667, 0.6667, 0.4798], ["N", 0.3333, 1.0, 0.4798], ["N", 0.1667, 0.1667, 0.4798], ["N", 0.3333, 0.5, 0.4798], ["N", 0.5, 0.8333, 0.4798], ["N", 0.5, 0.3333, 0.4798], ["N", 0.6667, 0.6667, 0.4798], ["N", 0.8333, 1.0, 0.4798], ["N", 0.6667, 0.1667, 0.4798], ["N", 0.8333, 0.5, 0.4798], ["N", 0.0, 0.8333, 0.4798], ["N", 1.0, 0.3333, 0.4798], ["Ga", 0.1667, 0.6667, 0.4375], ["Ga", 0.3333, 1.0, 0.4375], ["Ga", 0.1667, 0.1667, 0.4375], ["Ga", 0.3333, 0.5, 0.4375], ["Ga", 0.5, 0.8333, 0.4375], ["Ga", 0.5, 0.3333, 0.4375], ["Ga", 0.6667, 0.6667, 0.4375], ["Ga", 0.8333, 1.0, 0.4375], ["Ga", 0.6667, 0.1667, 0.4375], ["Ga", 0.8333, 0.5, 0.4375], ["Ga", 0.0, 0.8333, 0.4375], ["Ga", 1.0, 0.3333, 0.4375], ["N", 0.0, 0.5, 0.4237], ["N", 0.1667, 0.8333, 0.4237], ["N", 0.0, 0.0, 0.4237], ["N", 0.1667, 0.3333, 0.4237], ["N", 0.3333, 0.6667, 0.4237], ["N", 0.3333, 0.1667, 0.4237], ["N", 0.5, 0.5, 0.4237], ["N", 0.6667, 0.8333, 0.4237], ["N", 0.5, 0.0, 0.4237], ["N", 0.6667, 0.3333, 0.4237], ["N", 0.8333, 0.6667, 0.4237], ["N", 0.8333, 0.1667, 0.4237], ["Ga", 0.0, 0.5, 0.3814], ["Ga", 0.1667, 0.8333, 0.3814], ["Ga", 0.0, 0.0, 0.3814], ["Ga", 0.1667, 0.3333, 0.3814], ["Ga", 0.3333, 0.6667, 0.3814], ["Ga", 0.3333, 0.1667, 0.3814], ["Ga", 0.5, 0.5, 0.3814], ["Ga", 0.6667, 0.8333, 0.3814], ["Ga", 0.5, 0.0, 0.3814], ["Ga", 0.6667, 0.3333, 0.3814], ["Ga", 0.8333, 0.6667, 0.3814], ["Ga", 0.8333, 0.1667, 0.3814], ["N", 0.1667, 0.6667, 0.3676], ["N", 0.3333, 1.0, 0.3676], ["N", 0.1667, 0.1667, 0.3676], ["N", 0.3333, 0.5, 0.3676], ["N", 0.5, 0.8333, 0.3676], ["N", 0.5, 0.3333, 0.3676], ["N", 0.6667, 0.6667, 0.3676], ["N", 0.8333, 1.0, 0.3676], ["N", 0.6667, 0.1667, 0.3676], ["N", 0.8333, 0.5, 0.3676], ["N", 0.0, 0.8333, 0.3676], ["N", 1.0, 0.3333, 0.3676], ["H", 0.3333, 1.0, 0.3456], ["H", 0.1667, 0.1667, 0.3456], ["H", 0.3333, 0.5, 0.3456], ["H", 0.5, 0.8333, 0.3456], ["H", 0.6667, 0.6667, 0.3456], ["H", 0.6667, 0.1667, 0.3456], ["H", 0.8333, 0.5, 0.3456], ["H", 0.0, 0.8333, 0.3456], ["H", 1.0, 0.3333, 0.3456], ["Ga", 0.0027, 0.4935, 0.0015], ["Ga", 0.1713, 0.8296, 0.9972], ["Ga", 0.0052, 0.0015, 0.0021], ["Ga", 0.1692, 0.3365, 0.9995], ["Ga", 0.3375, 0.6668, 0.0018], ["Ga", 0.3345, 0.1785, 0.9951], ["Ga", 0.5014, 0.5033, 0.0015], ["Ga", 0.6713, 0.8372, 0.0049], ["Ga", 0.5029, 0.0063, 0.9995], ["Ga", 0.6677, 0.3315, 0.9986], ["Ga", 0.835, 0.663, 0.0027], ["Ga", 0.8349, 0.1655, 0.0026], ["N", 0.1673, 0.6651, 0.0137], ["N", 0.3312, 0.0047, 0.0105], ["N", 0.171, 0.1699, 0.0133], ["N", 0.3356, 0.501, 0.0149], ["N", 0.5038, 0.8392, 0.0139], ["N", 0.5026, 0.3352, 0.0124], ["N", 0.6721, 0.6684, 0.0152], ["N", 0.8383, 0.9999, 0.0164], ["N", 0.6686, 0.1693, 0.0143], ["N", 0.8347, 0.4973, 0.0132], ["N", 0.0044, 0.8301, 0.0119], ["N", 0.0027, 0.3293, 0.0153], ["Ga", 0.1665, 0.6669, 0.056], ["Ga", 0.3325, 0.0013, 0.0545], ["Ga", 0.1687, 0.1682, 0.0557], ["Ga", 0.3331, 0.4997, 0.0566], ["Ga", 0.4999, 0.8347, 0.0566], ["Ga", 0.4998, 0.3324, 0.0553], ["Ga", 0.6671, 0.6662, 0.0573], ["Ga", 0.8346, 0.0007, 0.0576], ["Ga", 0.6666, 0.1671, 0.0563], ["Ga", 0.833, 0.4984, 0.0562], ["Ga", 0.0016, 0.8332, 0.0559], ["Ga", 0.001, 0.3326, 0.0568], ["N", 0.0, 0.5, 0.0699], ["N", 0.1667, 0.8333, 0.0699], ["N", 0.0, 0.0, 0.0699], ["N", 0.1667, 0.3333, 0.0699], ["N", 0.3333, 0.6667, 0.0699], ["N", 0.3333, 0.1667, 0.0699], ["N", 0.5, 0.5, 0.0699], ["N", 0.6667, 0.8333, 0.0699], ["N", 0.5, 0.0, 0.0699], ["N", 0.6667, 0.3333, 0.0699], ["N", 0.8333, 0.6667, 0.0699], ["N", 0.8333, 0.1667, 0.0699], ["Ga", 0.0, 0.5, 0.1121], ["Ga", 0.1667, 0.8333, 0.1121], ["Ga", 0.0, 0.0, 0.1121], ["Ga", 0.1667, 0.3333, 0.1121], ["Ga", 0.3333, 0.6667, 0.1121], ["Ga", 0.3333, 0.1667, 0.1121], ["Ga", 0.5, 0.5, 0.1121], ["Ga", 0.6667, 0.8333, 0.1121], ["Ga", 0.5, 0.0, 0.1121], ["Ga", 0.6667, 0.3333, 0.1121], ["Ga", 0.8333, 0.6667, 0.1121], ["Ga", 0.8333, 0.1667, 0.1121], ["N", 0.1667, 0.6667, 0.126], ["N", 0.3333, 1.0, 0.126], ["N", 0.1667, 0.1667, 0.126], ["N", 0.3333, 0.5, 0.126], ["N", 0.5, 0.8333, 0.126], ["N", 0.5, 0.3333, 0.126], ["N", 0.6667, 0.6667, 0.126], ["N", 0.8333, 1.0, 0.126], ["N", 0.6667, 0.1667, 0.126], ["N", 0.8333, 0.5, 0.126], ["N", 0.0, 0.8333, 0.126], ["N", 1.0, 0.3333, 0.126], ["Ga", 0.1667, 0.6667, 0.1682], ["Ga", 0.3333, 1.0, 0.1682], ["Ga", 0.1667, 0.1667, 0.1682], ["Ga", 0.3333, 0.5, 0.1682], ["Ga", 0.5, 0.8333, 0.1682], ["Ga", 0.5, 0.3333, 0.1682], ["Ga", 0.6667, 0.6667, 0.1682], ["Ga", 0.8333, 1.0, 0.1682], ["Ga", 0.6667, 0.1667, 0.1682], ["Ga", 0.8333, 0.5, 0.1682], ["Ga", 0.0, 0.8333, 0.1682], ["Ga", 1.0, 0.3333, 0.1682], ["N", 0.0, 0.5, 0.182], ["N", 0.1667, 0.8333, 0.182], ["N", 0.0, 0.0, 0.182], ["N", 0.1667, 0.3333, 0.182], ["N", 0.3333, 0.6667, 0.182], ["N", 0.3333, 0.1667, 0.182], ["N", 0.5, 0.5, 0.182], ["N", 0.6667, 0.8333, 0.182], ["N", 0.5, 0.0, 0.182], ["N", 0.6667, 0.3333, 0.182], ["N", 0.8333, 0.6667, 0.182], ["N", 0.8333, 0.1667, 0.182], ["Ga", 0.0, 0.5, 0.2243], ["Ga", 0.1667, 0.8333, 0.2243], ["Ga", 0.0, 0.0, 0.2243], ["Ga", 0.1667, 0.3333, 0.2243], ["Ga", 0.3333, 0.6667, 0.2243], ["Ga", 0.3333, 0.1667, 0.2243], ["Ga", 0.5, 0.5, 0.2243], ["Ga", 0.6667, 0.8333, 0.2243], ["Ga", 0.5, 0.0, 0.2243], ["Ga", 0.6667, 0.3333, 0.2243], ["Ga", 0.8333, 0.6667, 0.2243], ["Ga", 0.8333, 0.1667, 0.2243], ["N", 0.1667, 0.6667, 0.2381], ["N", 0.3333, 1.0, 0.2381], ["N", 0.1667, 0.1667, 0.2381], ["N", 0.3333, 0.5, 0.2381], ["N", 0.5, 0.8333, 0.2381], ["N", 0.5, 0.3333, 0.2381], ["N", 0.6667, 0.6667, 0.2381], ["N", 0.8333, 1.0, 0.2381], ["N", 0.6667, 0.1667, 0.2381], ["N", 0.8333, 0.5, 0.2381], ["N", 0.0, 0.8333, 0.2381], ["N", 1.0, 0.3333, 0.2381], ["H", 0.3333, 1.0, 0.2601], ["H", 0.1667, 0.1667, 0.2601], ["H", 0.3333, 0.5, 0.2601], ["H", 0.5, 0.8333, 0.2601], ["H", 0.6667, 0.6667, 0.2601], ["H", 0.6667, 0.1667, 0.2601], ["H", 0.8333, 0.5, 0.2601], ["H", 0.0, 0.8333, 0.2601], ["H", 1.0, 0.3333, 0.2601], ["O", 0.2356, 0.2719, 0.787], ["O", 0.1373, 0.4738, 0.6332], ["Si", 0.6479, 0.2914, 0.8185], ["O", 0.8992, 0.592, 0.7867], ["N", 0.9052, 0.4965, 0.6737], ["Si", 0.3704, 0.9356, 0.7446], ["Si", 0.7747, 0.4293, 0.6989], ["O", 0.9821, 0.3148, 0.9114], ["O", 0.6761, 0.2541, 0.6914], ["O", 0.2294, 0.7777, 0.8687], ["Si", 0.8483, 0.0022, 0.952], ["N", 0.2195, 0.6484, 0.6931], ["O", 0.8664, 0.0334, 0.9177], ["O", 0.825, 0.6892, 0.8748], ["Si", 0.3651, 0.6896, 0.7117], ["Si", 0.9301, 0.5369, 0.8161], ["La", 0.7425, 0.6821, 0.8245], ["Si", 0.3534, 0.3279, 0.6618], ["O", 0.9804, 0.437, 0.964], ["O", 0.3658, 0.2025, 0.6475], ["N", 0.829, 0.1915, 0.6505], ["O", 0.7169, 0.8377, 0.9627], ["N", 0.734, 0.2296, 0.7968], ["O", 0.3705, 0.4443, 0.9148], ["O", 0.4935, 0.7529, 0.6883], ["O", 0.9878, 0.1228, 0.8706], ["Si", 0.677, 0.1998, 0.658], ["O", 0.2818, 0.9112, 0.6771], ["Si", 0.6795, 0.6102, 0.8918], ["O", 0.8406, 0.6787, 0.6443], ["O", 0.3163, 0.804, 0.8151], ["O", 0.2003, 0.8803, 0.7357], ["Si", 0.3466, 0.4004, 0.7262], ["O", 0.0046, 0.0584, 0.76], ["Si", 0.5491, 0.8804, 0.6628], ["O", 0.9287, 0.0231, 0.6754], ["O", 0.6528, 0.474, 0.9102], ["O", 0.5515, 0.0295, 0.6486], ["O", 0.6441, 0.8353, 0.6436], ["O", 0.194, 0.9511, 0.8324], ["O", 0.4372, 0.3771, 0.7505], ["Si", 0.2424, 0.7571, 0.6661], ["O", 0.5679, 0.1669, 0.844], ["Si", 0.0036, 0.4494, 0.9303], ["La", 0.728, 0.7392, 0.6849], ["Si", 0.2708, 0.317, 0.9381], ["O", 0.8319, 0.4223, 0.7311], ["O", 0.7573, 0.1248, 0.8641], ["O", 0.3502, 0.6898, 0.963], ["O", 0.7705, 0.4471, 0.8314], ["Si", 0.8388, 0.9253, 0.7602], ["O", 0.6724, 0.7144, 0.9158], ["O", 0.3398, 0.2391, 0.9561], ["Si", 0.5877, 0.1675, 0.9394], ["Si", 0.9063, 0.2755, 0.8018], ["O", 0.7544, 0.91, 0.8377], ["O", 0.3611, 0.8293, 0.9161], ["O", 0.085, 0.9899, 0.6403], ["Si", 0.8355, 0.0991, 0.6802], ["O", 0.889, 0.4975, 0.9196], ["O", 0.1797, 0.302, 0.7335], ["O", 0.417, 0.0607, 0.7194], ["O", 0.5048, 0.0387, 0.9602], ["Si", 0.4106, 0.3545, 0.7852], ["Si", 0.262, 0.7263, 0.9419], ["La", 0.5516, 0.9469, 0.81], ["Si", 0.9969, 0.1768, 0.9047], ["O", 0.9724, 0.763, 0.6921], ["O", 0.3974, 0.8072, 0.7365], ["N", 0.6672, 0.3241, 0.9566], ["O", 0.6507, 0.306, 0.6401], ["O", 0.785, 0.6232, 0.9555], ["O", 0.1609, 0.9854, 0.8932], ["O", 0.525, 0.5616, 0.9635], ["Si", 0.1987, 0.8098, 0.8347], ["O", 0.99, 0.2803, 0.7714], ["O", 0.7083, 0.5314, 0.703], ["O", 0.8344, 0.8066, 0.7817], ["O", 0.1896, 0.3638, 0.9603], ["O", 0.15, 0.2084, 0.9146], ["O", 0.3731, 0.5591, 0.726], ["Si", 0.1012, 0.2251, 0.7641], ["O", 0.4384, 0.4727, 0.6443], ["O", 0.8051, 0.1103, 0.9646], ["O", 0.8131, 0.8418, 0.7292], ["N", 0.5366, 0.4796, 0.8056], ["La", 0.7204, 0.1761, 0.7426], ["O", 0.104, 0.7217, 0.6453], ["Si", 0.8513, 0.0676, 0.8489], ["O", 0.0331, 0.6755, 0.8343], ["La", 0.234, 0.1446, 0.86], ["O", 0.1728, 0.2509, 0.6627], ["O", 0.9277, 0.1651, 0.8206], ["O", 0.1482, 0.5926, 0.9216], ["La", 0.0621, 0.4089, 0.6812], ["O", 0.3893, 0.3638, 0.6957], ["Si", 0.371, 0.7901, 0.883], ["Si", 0.6046, 0.1007, 0.8738], ["O", 0.5503, 0.5639, 0.8698], ["O", 0.6745, 0.9845, 0.6881], ["O", 0.3738, 0.7815, 0.6446], ["Si", 0.7469, 0.4694, 0.9364], ["O", 0.9854, 0.0007, 0.9626], ["O", 0.1734, 0.0593, 0.6968], ["O", 0.1704, 0.7918, 0.9563], ["O", 0.4687, 0.0158, 0.771], ["La", 0.9112, 0.6861, 0.7433], ["Si", 0.0947, 0.0772, 0.6684], ["Si", 0.2572, 0.9806, 0.7053], ["O", 0.2858, 0.3766, 0.8609], ["La", 0.0513, 0.7811, 0.9034], ["O", 0.7302, 0.9806, 0.7668], ["Si", 0.9516, 0.6613, 0.6651], ["Si", 0.384, 0.5018, 0.8814], ["N", 0.5118, 0.3126, 0.8059], ["Si", 0.6643, 0.6782, 0.9496], ["O", 0.994, 0.4341, 0.8143], ["O", 0.3769, 0.6483, 0.879], ["O", 0.8968, 0.2011, 0.7076], ["O", 0.5022, 0.9275, 0.8671], ["N", 0.5899, 0.1598, 0.9047]]}, "structure_after_r2scan": {"lattice_angstrom": [[9.567, 5.524, 0.0], [-9.567, 5.524, 0.0], [0.0, 0.0, 46.321]], "sites_fractional": [["Ga", 0.0112, 0.496, 0.6054], ["Ga", 0.1586, 0.8296, 0.6031], ["Ga", 0.0078, 0.0021, 0.6052], ["Ga", 0.1607, 0.3484, 0.6055], ["Ga", 0.3313, 0.6706, 0.6051], ["Ga", 0.3345, 0.172, 0.6077], ["Ga", 0.49, 0.4948, 0.6059], ["Ga", 0.6638, 0.8325, 0.6043], ["Ga", 0.4992, 0.0022, 0.6047], ["Ga", 0.6666, 0.3343, 0.602], ["Ga", 0.8301, 0.6637, 0.6047], ["Ga", 0.8312, 0.1658, 0.6078], ["N", 0.1676, 0.6696, 0.591], ["N", 0.3293, 0.0006, 0.5946], ["N", 0.1697, 0.1779, 0.5936], ["N", 0.3323, 0.5065, 0.5914], ["N", 0.4988, 0.8361, 0.5916], ["N", 0.4982, 0.3348, 0.5913], ["N", 0.661, 0.6625, 0.5933], ["N", 0.8356, 0.9998, 0.5943], ["N", 0.6662, 0.1632, 0.5913], ["N", 0.8409, 0.5013, 0.593], ["N", 0.9954, 0.8308, 0.591], ["N", 0.9881, 0.3234, 0.5899], ["Ga", 0.1669, 0.6665, 0.5487], ["Ga", 0.3333, 0.0011, 0.5498], ["Ga", 0.1677, 0.169, 0.5503], ["Ga", 0.3332, 0.5007, 0.5491], ["Ga", 0.4995, 0.8335, 0.5491], ["Ga", 0.4989, 0.3335, 0.5493], ["Ga", 0.6654, 0.6655, 0.5498], ["Ga", 0.8343, 0.0012, 0.5502], ["Ga", 0.6676, 0.1659, 0.5491], ["Ga", 0.8353, 0.5005, 0.5497], ["Ga", 0.9991, 0.8331, 0.5487], ["Ga", 0.9982, 0.3314, 0.5486], ["N", 0.0, 0.5, 0.5358], ["N", 0.1667, 0.8333, 0.5358], ["N", 0.0, 0.0, 0.5358], ["N", 0.1667, 0.3333, 0.5358], ["N", 0.3333, 0.6667, 0.5358], ["N", 0.3333, 0.1667, 0.5358], ["N", 0.5, 0.5, 0.5358], ["N", 0.6667, 0.8333, 0.5358], ["N", 0.5, 0.0, 0.5358], ["N", 0.6667, 0.3333, 0.5358], ["N", 0.8333, 0.6667, 0.5358], ["N", 0.8333, 0.1667, 0.5358], ["Ga", 0.0, 0.5, 0.4936], ["Ga", 0.1667, 0.8333, 0.4936], ["Ga", 0.0, 0.0, 0.4936], ["Ga", 0.1667, 0.3333, 0.4936], ["Ga", 0.3333, 0.6667, 0.4936], ["Ga", 0.3333, 0.1667, 0.4936], ["Ga", 0.5, 0.5, 0.4936], ["Ga", 0.6667, 0.8333, 0.4936], ["Ga", 0.5, 0.0, 0.4936], ["Ga", 0.6667, 0.3333, 0.4936], ["Ga", 0.8333, 0.6667, 0.4936], ["Ga", 0.8333, 0.1667, 0.4936], ["N", 0.1667, 0.6667, 0.4798], ["N", 0.3333, 1.0, 0.4798], ["N", 0.1667, 0.1667, 0.4798], ["N", 0.3333, 0.5, 0.4798], ["N", 0.5, 0.8333, 0.4798], ["N", 0.5, 0.3333, 0.4798], ["N", 0.6667, 0.6667, 0.4798], ["N", 0.8333, 1.0, 0.4798], ["N", 0.6667, 0.1667, 0.4798], ["N", 0.8333, 0.5, 0.4798], ["N", 0.0, 0.8333, 0.4798], ["N", 1.0, 0.3333, 0.4798], ["Ga", 0.1667, 0.6667, 0.4375], ["Ga", 0.3333, 1.0, 0.4375], ["Ga", 0.1667, 0.1667, 0.4375], ["Ga", 0.3333, 0.5, 0.4375], ["Ga", 0.5, 0.8333, 0.4375], ["Ga", 0.5, 0.3333, 0.4375], ["Ga", 0.6667, 0.6667, 0.4375], ["Ga", 0.8333, 1.0, 0.4375], ["Ga", 0.6667, 0.1667, 0.4375], ["Ga", 0.8333, 0.5, 0.4375], ["Ga", 0.0, 0.8333, 0.4375], ["Ga", 1.0, 0.3333, 0.4375], ["N", 0.0, 0.5, 0.4237], ["N", 0.1667, 0.8333, 0.4237], ["N", 0.0, 0.0, 0.4237], ["N", 0.1667, 0.3333, 0.4237], ["N", 0.3333, 0.6667, 0.4237], ["N", 0.3333, 0.1667, 0.4237], ["N", 0.5, 0.5, 0.4237], ["N", 0.6667, 0.8333, 0.4237], ["N", 0.5, 0.0, 0.4237], ["N", 0.6667, 0.3333, 0.4237], ["N", 0.8333, 0.6667, 0.4237], ["N", 0.8333, 0.1667, 0.4237], ["Ga", 0.0, 0.5, 0.3814], ["Ga", 0.1667, 0.8333, 0.3814], ["Ga", 0.0, 0.0, 0.3814], ["Ga", 0.1667, 0.3333, 0.3814], ["Ga", 0.3333, 0.6667, 0.3814], ["Ga", 0.3333, 0.1667, 0.3814], ["Ga", 0.5, 0.5, 0.3814], ["Ga", 0.6667, 0.8333, 0.3814], ["Ga", 0.5, 0.0, 0.3814], ["Ga", 0.6667, 0.3333, 0.3814], ["Ga", 0.8333, 0.6667, 0.3814], ["Ga", 0.8333, 0.1667, 0.3814], ["N", 0.1667, 0.6667, 0.3676], ["N", 0.3333, 1.0, 0.3676], ["N", 0.1667, 0.1667, 0.3676], ["N", 0.3333, 0.5, 0.3676], ["N", 0.5, 0.8333, 0.3676], ["N", 0.5, 0.3333, 0.3676], ["N", 0.6667, 0.6667, 0.3676], ["N", 0.8333, 1.0, 0.3676], ["N", 0.6667, 0.1667, 0.3676], ["N", 0.8333, 0.5, 0.3676], ["N", 0.0, 0.8333, 0.3676], ["N", 1.0, 0.3333, 0.3676], ["H", 0.3333, 1.0, 0.3456], ["H", 0.1667, 0.1667, 0.3456], ["H", 0.3333, 0.5, 0.3456], ["H", 0.5, 0.8333, 0.3456], ["H", 0.6667, 0.6667, 0.3456], ["H", 0.6667, 0.1667, 0.3456], ["H", 0.8333, 0.5, 0.3456], ["H", 0.0, 0.8333, 0.3456], ["H", 1.0, 0.3333, 0.3456], ["Ga", 0.0012, 0.4924, 0.0013], ["Ga", 0.1694, 0.8285, 0.9971], ["Ga", 0.0039, 0.0013, 0.0022], ["Ga", 0.168, 0.3354, 0.9995], ["Ga", 0.3359, 0.6659, 0.0015], ["Ga", 0.333, 0.1769, 0.9951], ["Ga", 0.4998, 0.5023, 0.0016], ["Ga", 0.6703, 0.8359, 0.0049], ["Ga", 0.5013, 0.0048, 0.9997], ["Ga", 0.6661, 0.3301, 0.9986], ["Ga", 0.8344, 0.6626, 0.0029], ["Ga", 0.8331, 0.1645, 0.0025], ["N", 0.1659, 0.664, 0.0137], ["N", 0.3299, 0.0034, 0.0107], ["N", 0.1701, 0.1694, 0.0133], ["N", 0.3343, 0.5004, 0.0148], ["N", 0.5029, 0.838, 0.0138], ["N", 0.5013, 0.3344, 0.0124], ["N", 0.6712, 0.6677, 0.0152], ["N", 0.8368, 0.9991, 0.0164], ["N", 0.6672, 0.1682, 0.0143], ["N", 0.8334, 0.4962, 0.0131], ["N", 0.0036, 0.8301, 0.012], ["N", 0.0013, 0.3282, 0.0151], ["Ga", 0.1663, 0.6668, 0.056], ["Ga", 0.3321, 0.0012, 0.0546], ["Ga", 0.1686, 0.1682, 0.0557], ["Ga", 0.3328, 0.4996, 0.0566], ["Ga", 0.4997, 0.8345, 0.0566], ["Ga", 0.4995, 0.3323, 0.0553], ["Ga", 0.6668, 0.6662, 0.0574], ["Ga", 0.8344, 0.0007, 0.0577], ["Ga", 0.6665, 0.167, 0.0563], ["Ga", 0.8329, 0.4982, 0.0563], ["Ga", 0.0015, 0.8333, 0.056], ["Ga", 0.0008, 0.3324, 0.0567], ["N", 0.0, 0.5, 0.0699], ["N", 0.1667, 0.8333, 0.0699], ["N", 0.0, 0.0, 0.0699], ["N", 0.1667, 0.3333, 0.0699], ["N", 0.3333, 0.6667, 0.0699], ["N", 0.3333, 0.1667, 0.0699], ["N", 0.5, 0.5, 0.0699], ["N", 0.6667, 0.8333, 0.0699], ["N", 0.5, 0.0, 0.0699], ["N", 0.6667, 0.3333, 0.0699], ["N", 0.8333, 0.6667, 0.0699], ["N", 0.8333, 0.1667, 0.0699], ["Ga", 0.0, 0.5, 0.1121], ["Ga", 0.1667, 0.8333, 0.1121], ["Ga", 0.0, 0.0, 0.1121], ["Ga", 0.1667, 0.3333, 0.1121], ["Ga", 0.3333, 0.6667, 0.1121], ["Ga", 0.3333, 0.1667, 0.1121], ["Ga", 0.5, 0.5, 0.1121], ["Ga", 0.6667, 0.8333, 0.1121], ["Ga", 0.5, 0.0, 0.1121], ["Ga", 0.6667, 0.3333, 0.1121], ["Ga", 0.8333, 0.6667, 0.1121], ["Ga", 0.8333, 0.1667, 0.1121], ["N", 0.1667, 0.6667, 0.126], ["N", 0.3333, 1.0, 0.126], ["N", 0.1667, 0.1667, 0.126], ["N", 0.3333, 0.5, 0.126], ["N", 0.5, 0.8333, 0.126], ["N", 0.5, 0.3333, 0.126], ["N", 0.6667, 0.6667, 0.126], ["N", 0.8333, 1.0, 0.126], ["N", 0.6667, 0.1667, 0.126], ["N", 0.8333, 0.5, 0.126], ["N", 0.0, 0.8333, 0.126], ["N", 1.0, 0.3333, 0.126], ["Ga", 0.1667, 0.6667, 0.1682], ["Ga", 0.3333, 1.0, 0.1682], ["Ga", 0.1667, 0.1667, 0.1682], ["Ga", 0.3333, 0.5, 0.1682], ["Ga", 0.5, 0.8333, 0.1682], ["Ga", 0.5, 0.3333, 0.1682], ["Ga", 0.6667, 0.6667, 0.1682], ["Ga", 0.8333, 1.0, 0.1682], ["Ga", 0.6667, 0.1667, 0.1682], ["Ga", 0.8333, 0.5, 0.1682], ["Ga", 0.0, 0.8333, 0.1682], ["Ga", 1.0, 0.3333, 0.1682], ["N", 0.0, 0.5, 0.182], ["N", 0.1667, 0.8333, 0.182], ["N", 0.0, 0.0, 0.182], ["N", 0.1667, 0.3333, 0.182], ["N", 0.3333, 0.6667, 0.182], ["N", 0.3333, 0.1667, 0.182], ["N", 0.5, 0.5, 0.182], ["N", 0.6667, 0.8333, 0.182], ["N", 0.5, 0.0, 0.182], ["N", 0.6667, 0.3333, 0.182], ["N", 0.8333, 0.6667, 0.182], ["N", 0.8333, 0.1667, 0.182], ["Ga", 0.0, 0.5, 0.2243], ["Ga", 0.1667, 0.8333, 0.2243], ["Ga", 0.0, 0.0, 0.2243], ["Ga", 0.1667, 0.3333, 0.2243], ["Ga", 0.3333, 0.6667, 0.2243], ["Ga", 0.3333, 0.1667, 0.2243], ["Ga", 0.5, 0.5, 0.2243], ["Ga", 0.6667, 0.8333, 0.2243], ["Ga", 0.5, 0.0, 0.2243], ["Ga", 0.6667, 0.3333, 0.2243], ["Ga", 0.8333, 0.6667, 0.2243], ["Ga", 0.8333, 0.1667, 0.2243], ["N", 0.1667, 0.6667, 0.2381], ["N", 0.3333, 1.0, 0.2381], ["N", 0.1667, 0.1667, 0.2381], ["N", 0.3333, 0.5, 0.2381], ["N", 0.5, 0.8333, 0.2381], ["N", 0.5, 0.3333, 0.2381], ["N", 0.6667, 0.6667, 0.2381], ["N", 0.8333, 1.0, 0.2381], ["N", 0.6667, 0.1667, 0.2381], ["N", 0.8333, 0.5, 0.2381], ["N", 0.0, 0.8333, 0.2381], ["N", 1.0, 0.3333, 0.2381], ["H", 0.3333, 1.0, 0.2601], ["H", 0.1667, 0.1667, 0.2601], ["H", 0.3333, 0.5, 0.2601], ["H", 0.5, 0.8333, 0.2601], ["H", 0.6667, 0.6667, 0.2601], ["H", 0.6667, 0.1667, 0.2601], ["H", 0.8333, 0.5, 0.2601], ["H", 0.0, 0.8333, 0.2601], ["H", 1.0, 0.3333, 0.2601], ["O", 0.2214, 0.2584, 0.7877], ["O", 0.1283, 0.4682, 0.6342], ["Si", 0.6357, 0.2819, 0.8189], ["O", 0.8849, 0.585, 0.788], ["N", 0.8911, 0.4892, 0.6771], ["Si", 0.3553, 0.9238, 0.7456], ["Si", 0.7536, 0.4193, 0.7], ["O", 0.9783, 0.3106, 0.9113], ["O", 0.6577, 0.2455, 0.6917], ["O", 0.2252, 0.7723, 0.8678], ["Si", 0.8449, 0.0002, 0.9518], ["N", 0.209, 0.6398, 0.6944], ["O", 0.8623, 0.0296, 0.9175], ["O", 0.817, 0.68, 0.8744], ["Si", 0.355, 0.6808, 0.7126], ["Si", 0.9181, 0.527, 0.8166], ["La", 0.7303, 0.6716, 0.8243], ["Si", 0.3435, 0.3208, 0.6621], ["O", 0.9752, 0.4329, 0.9639], ["O", 0.3555, 0.1956, 0.6478], ["N", 0.8193, 0.187, 0.6515], ["O", 0.716, 0.8348, 0.9625], ["N", 0.7209, 0.2198, 0.797], ["O", 0.3648, 0.4395, 0.9148], ["O", 0.4843, 0.7478, 0.6896], ["O", 0.9817, 0.1201, 0.8703], ["Si", 0.6666, 0.1949, 0.6581], ["O", 0.2686, 0.9014, 0.6782], ["Si", 0.6722, 0.6032, 0.8917], ["O", 0.8302, 0.6692, 0.6452], ["O", 0.3103, 0.7855, 0.8148], ["O", 0.1867, 0.8706, 0.7367], ["Si", 0.3353, 0.3906, 0.7266], ["O", 0.9897, 0.0481, 0.7608], ["Si", 0.537, 0.8744, 0.6635], ["O", 0.9181, 0.0195, 0.6776], ["O", 0.6456, 0.4673, 0.9101], ["O", 0.5422, 0.0251, 0.6492], ["O", 0.6343, 0.8311, 0.6444], ["O", 0.193, 0.9401, 0.8294], ["O", 0.4247, 0.3664, 0.7512], ["Si", 0.2311, 0.7477, 0.6671], ["O", 0.558, 0.1578, 0.8444], ["Si", 0.9982, 0.4449, 0.9302], ["La", 0.7175, 0.7344, 0.6844], ["Si", 0.2658, 0.3118, 0.938], ["O", 0.7996, 0.4081, 0.7332], ["O", 0.7505, 0.1193, 0.8644], ["O", 0.3456, 0.6885, 0.9628], ["O", 0.7588, 0.4369, 0.8321], ["Si", 0.8238, 0.9162, 0.7603], ["O", 0.6688, 0.7096, 0.9156], ["O", 0.3362, 0.2351, 0.9561], ["Si", 0.5831, 0.1624, 0.9395], ["Si", 0.8932, 0.2659, 0.8015], ["O", 0.7483, 0.9009, 0.839], ["O", 0.3528, 0.8248, 0.9156], ["O", 0.0696, 0.9828, 0.6417], ["Si", 0.8232, 0.0942, 0.6812], ["O", 0.8828, 0.4912, 0.9192], ["O", 0.1687, 0.2915, 0.7341], ["O", 0.4043, 0.05, 0.7205], ["O", 0.5005, 0.0339, 0.9604], ["Si", 0.3971, 0.3434, 0.7858], ["Si", 0.2558, 0.7231, 0.9417], ["La", 0.5452, 0.9379, 0.8093], ["Si", 0.9936, 0.1728, 0.9044], ["O", 0.9594, 0.7557, 0.6931], ["O", 0.3851, 0.7967, 0.738], ["N", 0.6631, 0.3196, 0.9566], ["O", 0.6448, 0.3039, 0.6404], ["O", 0.7795, 0.6168, 0.9551], ["O", 0.1454, 0.9783, 0.8891], ["O", 0.5221, 0.5606, 0.9637], ["Si", 0.1935, 0.7972, 0.8334], ["O", 0.9807, 0.2736, 0.7717], ["O", 0.6906, 0.5246, 0.7035], ["O", 0.8173, 0.798, 0.7823], ["O", 0.1865, 0.3603, 0.9604], ["O", 0.1443, 0.2024, 0.9149], ["O", 0.3617, 0.5496, 0.7271], ["Si", 0.0882, 0.2147, 0.7643], ["O", 0.4299, 0.4664, 0.645], ["O", 0.8004, 0.1069, 0.9645], ["O", 0.7976, 0.8318, 0.7297], ["N", 0.5223, 0.4694, 0.8059], ["La", 0.698, 0.1649, 0.7419], ["O", 0.0902, 0.7061, 0.6473], ["Si", 0.8427, 0.0605, 0.8491], ["O", 0.0269, 0.6649, 0.8346], ["La", 0.2248, 0.1368, 0.8553], ["O", 0.1631, 0.2445, 0.6641], ["O", 0.9139, 0.1542, 0.8203], ["O", 0.1423, 0.5883, 0.9217], ["La", 0.0499, 0.4028, 0.681], ["O", 0.379, 0.355, 0.6963], ["Si", 0.3646, 0.7835, 0.8827], ["Si", 0.5973, 0.0935, 0.8738], ["O", 0.5423, 0.5572, 0.87], ["O", 0.6621, 0.9797, 0.6891], ["O", 0.3657, 0.7767, 0.6461], ["Si", 0.7412, 0.4639, 0.936], ["O", 0.983, 0.0023, 0.9629], ["O", 0.1622, 0.0517, 0.6979], ["O", 0.1648, 0.7881, 0.9564], ["O", 0.4523, 0.0057, 0.7721], ["La", 0.8908, 0.6727, 0.7435], ["Si", 0.0828, 0.0712, 0.6697], ["Si", 0.2442, 0.9711, 0.7062], ["O", 0.2782, 0.369, 0.8608], ["La", 0.0452, 0.7749, 0.9014], ["O", 0.7153, 0.9716, 0.7671], ["Si", 0.9398, 0.6522, 0.6665], ["Si", 0.3761, 0.4942, 0.8814], ["N", 0.4948, 0.302, 0.808], ["Si", 0.6615, 0.6746, 0.9493], ["O", 0.9806, 0.423, 0.8147], ["O", 0.3685, 0.6404, 0.8795], ["O", 0.8819, 0.1968, 0.7088], ["O", 0.497, 0.9202, 0.8673], ["N", 0.5855, 0.1542, 0.9049]]}, "definitions": "The barrier for holes is the channel's valence edge less the insulator's, and that for electrons is the insulator's conduction edge less the channel's. By our own rule, the glass's valence edge passes over one filled level for every 20 anions, which in oxides usually puts it 0.2 to 0.7 eV under the highest, and with nitrogen can put it further. Its conduction edge passes over up to as many empty levels that are spread over fewer than ten atoms.", "run_times": ["r²SCAN and HSE06 on the channel's crystal (4 atoms): 11 s on 16 vCPUs (Intel Xeon).", "melt, quench and vibrations of the glass with PET-MAD, 6 runs (112 atoms): 2,209 to 2,926 s each on 4 vCPUs (AMD EPYC).", "r²SCAN relaxation of the glass in the DFT code, 6 runs (112 atoms): 128 to 378 s each on 16 vCPUs (AMD EPYC, Intel Xeon).", "levels of the glass in the DFT code, once with HSE06 and twice with dielectric-dependent PBE0, 6 runs (112 atoms): 214 to 426 s each on 16 vCPUs (AMD EPYC).", "melt and quench of the insulator on the channel with PET-MAD, 10 runs (289 atoms): 1,390 to 3,757 s each on 16 vCPUs (AMD EPYC).", "r²SCAN relaxation of the stack in the DFT code, 10 runs (379 atoms): 383 to 1,233 s each on 16 vCPUs (AMD EPYC, Intel Xeon)."]}